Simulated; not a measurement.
{"formula": "YAsTe", "space_group": "Pnma", "property": "large polarons", "method": {"name": "r²SCAN+rVV10, by Fröhlich's model and Feynman's solution of it, from the band masses, the Born charges and the vibrations at Γ, with the response to a field in r²SCAN", "program": "dft", "known_error": "In our tests on six simple semiconductors and halides, the electrons' coupling lay within 20% of the value that follows from measurements in five (listed by Devreese, arXiv:cond-mat/0004497) and was half of it in CuCl (whose measured phonon we took from memory), and holes, edges of d or f bands and compounds of Pb, Bi or Po weren't tested."}, "notes": ["Spin–orbit coupling is left out. Where an edge is made of the levels of As or Te, other than s levels, it can change that carrier's mass severalfold, and the other values change with the mass.", "Masses are in electron masses, at the polar phonons' energy from each band edge, and α is the Fröhlich coupling. The model leaves out short-range forces, which can trap a carrier whatever its α.", "Here k is in the reciprocal vectors of the cell that is given."], "caution": "Some of these results are doubtful; see the notes after them.", "structure": {"cell": {"a": 7.527, "b": 4.043, "c": 9.901}, "sites": [["Y", "4c", 0.2308, 0.25, 0.1587], ["As", "4c", 0.096, 0.25, 0.4607], ["Te", "4c", 0.085, 0.25, 0.8516]], "relaxed_in": "r²SCAN+rVV10", "starting_structure": "a calculated one, made by putting other elements into a structure from the Materials Project or the Crystallography Open Database and relaxing it with the learned potential PET-OMat"}, "values": {"electron_frohlich_coupling": 0.158, "electron_polaron_binding_meV": 3.4, "electron_polaron_mass_m_e": 0.18, "hole_frohlich_coupling": null, "hole_polaron_binding_meV": null, "hole_polaron_mass_m_e": null, "mean_longitudinal_polar_phonon_meV": 22}, "ground_state": {"method": "r²SCAN+rVV10", "program": "dft", "energy_above_hull_meV_per_atom": 0, "magnetic_order": "none"}, "notes_on_the_results": {"notes": ["ε∞ is 18.04 and ε₀ is 24.4, and 1/ε∞ − 1/ε₀, as a mean over directions, is 0.0145. The longitudinal polar modes that screen most lie between 15 and 25 meV.", "Electrons, at the zone-boundary point k = (0.5, 0, 0.5): the conductivity mass is 0.18, and α uses ⟨√m⟩² = 0.18, over 2 bands. Summed over the polar modes, α is 0.16, and with a mean phonon of 22 meV the length √(ħ/2mω) is 30.9 Å. The polaron is bound by 3.4 meV, and its mass is 0.18. By direction and band, the masses run from about 0.12 to 0.36 or more, so one mass stands for them only roughly.", "Holes, at a point near k = (0.3, 0, 0.05): the conductivity mass is 0.40, and α uses ⟨√m⟩² = 0.54. Summed over the polar modes, α is 0.26, and with a mean phonon of 22 meV the length √(ħ/2mω) is 17.8 Å. The polaron is bound by 5.8 meV, and its mass is 0.43. With the band's anisotropy, the coupling is taken to add to the polaron's mass as α = 0.41 would in a round band. By direction and band, the masses run from about 0.17 to 3.8 or more, so one mass stands for them only roughly. None of these numbers for the holes counts as a value, since in r²SCAN+rVV10 another valley at the zone-boundary point k = (0.5, 0, 0.5), or a flat stretch of the band, lies within 0.05 eV of their edge, and the model leaves that out.", "With so narrow a calculated gap, ε∞ and a light band's mass can be far off, and the polarons' values with them.", "The remaining notes are on the crystal's structure and ground state.", "In r²SCAN+rVV10, a gap as narrow as this crystal's is often half the real one, or less."]}, "run_times": {"this_property": ["r²SCAN+rVV10 finite-difference Γ-point phonons with their ground state (12 atoms, 126 k-points): 74 s on 16 vCPUs (AMD EPYC).", "r²SCAN DFPT permittivity and Born charges with their ground state (12 atoms, 126 k-points, 350-point k-mesh for the density and further k-points of its own for the field's response): 3.5 min on 16 vCPUs (Intel Xeon).", "r²SCAN+rVV10 single point with band energies, 2 runs (12 atoms, 72 k-points): 11 s (bands at 56 k-points) and 22 s (bands at 197 k-points) on 16 vCPUs.", "r²SCAN+rVV10 single point with band energies, 4 runs (12 atoms, 72 k-points): from 19 s (bands at 7 k-points) to 20 s (bands at 1 k-point) on 4 vCPUs (Intel Xeon), summing to 78 s.", "Together these used 90 vCPU-minutes."]}}